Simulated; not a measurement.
{"material": "amorphous SiO₂/largely crystalline HfO₂ with an oxide layer of 50% Pb and 50% Ti", "family": "dipole layers between amorphous silica and largely crystalline hafnia", "design": {"dopant": "Ti", "codopant": "Pb", "share": 50}, "added_cations_1e14_per_cm2": {"Pb": 3.63, "Ti": 3.63}, "method": "Learned potentials made this structure. NEP89 quenched the two films, and PET-MAD relaxed them, and then, with every mass set to 25 u, melted the middle of the stack at 5000 K, held it at 3200 K for 4.5 ps, cooled it to 1400 K in 9 ps and then to 100 K, and relaxed it. r²SCAN in our DFT code at 500 eV (PAW, Γ point, dipole correction) then relaxed it for up to 12 steps, towards 0.12 eV/Å. Atoms tagged 0 stayed where the potentials put them, and those tagged 2 moved as one body. The undoped stacks' and crystalline oxides' values were calculated beforehand in our DFT code, with the same PAW files. A threshold shift is the vacuum step of a blank, which is the same stack with a layer of HfO₂, less this stack's.", "check_against_measurements": {"summary": "This method missed its check against measured shifts twice. At first, against the stack with no layer, only three of La, Al, Y, Mg and Sc had the right sign, where four were asked. The blank was brought in after that, and Ti, Ta, Sr and three lanthanides were tried, the last with Y standing in for them in the melt. Differences between layers were then 0.32 V off (root mean square), where 0.25 was allowed and predicting no change gives 0.44. Against the blank, ten of the 11 shifts were too negative, and two of the three measured as positive weren't reproduced. The most negative shift was about twice the largest reported for it, and for the four new elements with negative measured shifts, differences were no better than predicting none. So the check supports a large change's direction, and not its size. Most measured doses are unknown, and two values are inferred from abstracts. The other elements, and the gap, thickness and energy, are unchecked.", "properties": {"threshold shift": {"bar": "missed, with differences between layers 0.32 V off, where 0.25 was allowed and predicting no change gives 0.44, and two of three measured positive shifts not reproduced", "least_change_taken_as_resolved": "0.75 V"}}}, "limits": "There is no silicon channel, gate metal or fixed charge, and the layer was put at the interface by hand. The potentials have no explicit long-range electrostatics. PET-MAD's energies favour large dipoles more than r²SCAN's do, so it probably exaggerates differences between layers. The slab's free faces can set its gap. The melt's height is fixed by an assumed volume for each oxide, which the added thickness mostly repeats.", "zero_of_the_shifts": "The blank only adds HfO₂ to HfO₂, which should shift nothing, yet its vacuum step lies 0.26 ± 0.05 V from that of the stack with no layer, for an unknown cause. So the zero of these shifts is unsure by about that much, and those from the blank were mostly more negative than the measured ones.", "cells": 127, "threshold_shift_V": {"mean": -0.456, "standard_error": 0.061}, "added_thickness_angstrom": {"mean": 2.782, "standard_error": 0.026}, "slab_gap_r2SCAN_plus_HSE06_opening_eV": {"mean": 4.209, "standard_error": 0.067}, "energy_per_cation_from_crystalline_oxide_eV": {"mean": -0.296, "standard_error": 0.035}, "single_cells_shifts_V": [0.27, -1.95, -0.14, -0.72, -0.99, 0.9, -0.5, 0.0, 0.25, -0.71, -0.56, -0.71, -0.84, -0.63, -0.0, -0.97, -2.09, -0.59, -0.58, 0.25, -1.25, -1.67, -1.04, -0.22, -0.3, 0.6, -1.94, -0.35, 0.37, -0.49, -0.43, -1.5, -0.82, -0.68, 1.06, -1.05, -0.35, 0.26, 0.05, 0.29, -0.26, 0.78, -0.47, -2.22, -0.9, 0.05, 0.49, 0.89, 0.28, -0.05, 0.37, -1.61, 0.2, -0.21, -0.34, 0.03, 0.05, -0.56, -0.06, -0.82, 0.04, -1.21, 0.06, -0.6, -0.41, -0.53, -0.45, -2.28, 0.13, -0.89, -0.71, -0.5, 0.65, -0.58, -0.96, 0.91, -0.32, -1.15, -1.07, -0.79, -0.98, 0.82, -1.37, -0.21, -0.87, -0.64, 0.2, -0.65, -0.42, -0.52, -1.06, 0.13, -0.89, -0.64, -0.31, -0.89, -1.18, -0.82, -0.57, -1.82, -1.11, -0.03, -0.79, -0.28, -0.26, -0.14, -1.53, -0.75, 0.37, -0.88, 0.36, -0.75, -0.1, 0.12, -0.6, -0.16, -0.48, -1.17, 0.68, 0.45, -0.93, 0.08, -0.19, -0.73, -1.46, 0.36, -0.57], "report": "Means over 127 cells, each ± its standard error. Learned potentials melted, quenched and relaxed them, and r²SCAN relaxed their middles further.\nLeft out: 1 because an atom of the melt reached an outer face.\nThreshold shift from the blank: −0.46 ± 0.06 V. Single cells scatter by 0.69 V, with quartiles of −0.88, −0.50 and +0.05 V.\nThat is a dipole of −0.17 ± 0.02 D for each added cation, counted positive where the hafnia's side is positive.\nFrom the stack with no layer, the shift would be −0.20 ± 0.07 V. The check against measurements didn't settle which zero is better.\nFormal ionic charges on the same atoms, with no electronic screening, would give −2.48 ± 0.34 V from the blank.\nIn 4 of the cells, HSE06 at fixed atoms moves the shift by −0.04 ± 0.02 V. That isn't included.\nNo measured shift was compared for Pb.\nMeasured with Ti alone, in other stacks: about +0.25 V for 1 nm of its oxide (Maeng et al., Applied Physics Letters 96, 082905, 2010).\nPb: effective coordination number 3.5, with Pb–O bonds of 2.36 Å. Of its oxygens, 39% also bind Si and 57% Hf. Its depths have a standard deviation of 1.9 Å.\nTi: effective coordination number 4.4, with Ti–O bonds of 1.87 Å. Of its oxygens, 30% also bind Si and 59% Hf. Its depths have a standard deviation of 1.9 Å.\nAgainst the stack with no layer, Si–O–Si bridges change by −0.9 ± 0.2 a cell, and oxygens on just one Si by +1.8 ± 0.4. Against the blank, whose HfO₂ itself opens about two bridges, they change by +1.2 ± 0.2 and −2.2 ± 0.3.\nThickness added to the stack with no layer: +2.78 ± 0.03 Å. The melt was held 2.72 Å taller, by an assumed 37.5 Å³ for each added cation with its oxygen, so this thickness mostly repeats an input.\nGap of the whole slab: 4.21 ± 0.07 eV, against 5.10 in the blank. It is r²SCAN's mean of 3.07 eV, plus the 1.14 eV that HSE06 adds in 4 of the cells.\nIn r²SCAN the highest filled state lies 85% on O, 10% on Pb, with 28% in the two unmelted outer layers. In r²SCAN the lowest empty state lies 69% on Ti, 22% on O, 6% on Pb, with 1% in the two unmelted outer layers. A state's shares are as our DFT code divides it among the atoms, and another division would give other shares.\nEnergy to take in a cation from PbO (space group 129, relaxed in r²SCAN in VASP) and TiO₂ (space group 136, relaxed in r²SCAN in VASP): −0.30 ± 0.03 eV. It includes what the fast quench leaves in the glass.\nr²SCAN's root mean square force on the melted atoms was 0.17 eV/Å before it relaxed them. The largest force left in a cell has a median of 0.10 eV/Å, and is at most 1.87.", "run_times": ["melt and quench of 2 cells with the learned potential PET-MAD, 64 runs (164 atoms): 3,334 to 6,077 s each on 4 vCPUs (AMD EPYC).", "r²SCAN relaxation in our DFT code, 127 runs (164 atoms): 115 to 1,108 s each on 16 vCPUs (AMD EPYC, Intel Xeon).", "HSE06 single point in our DFT code, 4 runs (164 atoms): 477 to 693 s each on 16 vCPUs (AMD EPYC)."]}